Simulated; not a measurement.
{"formula": "Ca6PdO8", "space_group": "Fm-3m", "property": "dielectric response", "method": {"name": "r²SCAN perturbation theory, at 0 K", "program": "dft", "known_error": "In our tests against measurements, in r²SCAN, electronic permittivities under 5, in transition metals' compounds, were typically 10% off (4 crystals), and static ones under 20 were 4% off (85, mostly measured at room temperature)."}, "notes": ["The indices and the reflectance, at normal incidence, hold well below the gap and above the vibrations, and the polarisability is by Clausius and Mossotti's relation.", "Tensors have x along a and y in the plane of a and b, and a Born tensor is that of the atom at its site's listed position, with a row for each direction of the field. An element's sites are numbered in the structure's order.", "The listed frequencies are harmonic, at Γ and transverse, with each degenerate set given once. Stability away from Γ wasn't calculated.", "The remaining notes are on the crystal's structure and ground state.", "In our tests on compounds of Rh, Ir, Pd, Pt or Au with oxygen or a halogen, the gap in r²SCAN was typically 30 to 50% narrower than HSE06's, which may itself be too wide."], "values": {"static_permittivity": 11.0, "electronic_permittivity": 3.83, "ionic_permittivity": 7.2, "refractive_index": 1.96, "principal_refractive_indices": [1.958, 1.958, 1.958], "birefringence": 0.0, "reflectance_below_the_gap": 0.105, "electronic_polarisability_Å3_per_formula_unit": 24.4, "static_permittivity_tensor": [[11.0, 0, 0], [0, 11.0, 0], [0, 0, 11.0]], "electronic_permittivity_tensor": [[3.83, 0, 0], [0, 3.83, 0], [0, 0, 3.83]], "born_charges_e": [{"site": "Ca", "mean": 2.34, "tensor": [[2.41, 0, 0], [0, 2.3, 1.09], [0, 1.09, 2.3]]}, {"site": "Pd", "mean": 2.12}, {"site": "O1", "mean": -2.26}, {"site": "O2", "mean": -1.94, "tensor": [[-2.45, 0, 0], [0, -1.69, 0], [0, 0, -1.69]]}], "infrared_active_frequencies_cm-1": [177, 276, 307, 344, 408, 450], "permittivity_that_each_adds": [1.99, 0.57, 0.54, 3.12, 0.03, 0.95], "other_optical_frequencies_cm-1": [145, 183, 208, 337, 351, 378, 401, 433, 492, 497], "highest_polar_longitudinal_frequency_cm-1": 576}, "structure": {"cell": {"a": 9.435}, "sites": [["Ca", "24d", 0, 0.25, 0.25], ["Pd", "4a", 0, 0, 0], ["O", "8c", 0.25, 0.25, 0.25], ["O", "24e", 0.2195, 0, 0]], "relaxed_in": "r²SCAN", "starting_structure": "a guess, made by putting other elements into another crystal's structure, and relaxing or resizing it with learned potentials"}, "ground_state": {"method": "r²SCAN", "program": "dft", "energy_above_hull_meV_per_atom": 0, "magnetic_order": "none"}, "notes_on_the_results": {"notes": ["Of the 7.20 that the ions add to the mean permittivity, 3.12 comes from the vibration at 344 cm⁻¹ (kinetic energy 80% O and 20% Ca), 1.99 from that at 177 cm⁻¹ (45% Pd, 35% Ca and 20% O) and 0.95 from that at 450 cm⁻¹ (62% O and 29% Pd). The polar vibrations' mean frequency, weighted by what each adds and taken over inverse squares, is 258 cm⁻¹.", "The lowest optical vibration's kinetic energy is 97% Ca, and the highest one's 100% O.", "The structure's symmetry forbids piezoelectricity."]}, "run_times": {"this_property": ["r²SCAN DFPT Γ-point phonons, permittivity and Born charges with their ground state (15 atoms, 4×4×4 k-mesh, further k-points of its own for the field's response): 25 s on 16 vCPUs (AMD EPYC)."]}}